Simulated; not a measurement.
{"formula": "Bi2IrS4Br", "space_group": "C2/m", "property": "refractive index and optical absorption", "method": {"name": "r²SCAN with spin–orbit coupling, by independent particles, with the shift that would give HSE06's gap without the coupling, and without excitons, local fields or phonons", "program": "dft", "known_error": "In our tests it missed 15 measured gaps of compounds of Tl, Pb or Bi by 0.4 eV on average, mostly too low, and eight refractive indices were 4% too high."}, "notes": ["Each transition is smeared by 0.1 eV, which limits how well an onset is placed.", "Local fields would lower the index and the absorption most for light polarised perpendicular to its layers. In our tests on four layered semiconductors, that index less the one within the layers was 0.2 to 0.6 too high, so a large birefringence may be half the real one, and a small one many times too small or of the wrong sign.", "The onsets share the error of HSE06's gap. In our tests on nine compounds of Pd, Pt or Ir without moments, none an oxide, fluoride or chloride, HSE06 missed the measured gap by 0.3 eV on average, either way."], "caution": "Some of these results are doubtful; see the notes after them.", "values": {"refractive_index_at_long_wavelengths": 3.21, "electronic_permittivity": 10.3, "refractive_index_at_589_nm": 3.94, "refractive_index_at_589_nm_by_polarisation": {"at 9° from c": 3.42, "nearly perpendicular to the bc plane": 3.99, "along b": 4.35}, "birefringence_at_long_wavelengths": 0.638, "birefringence_at_589_nm": 0.928, "abbe_number": null, "onset_of_direct_absorption_at_1_per_μm_eV": 1.89, "onset_above_band_gap_eV": 0.52, "onset_of_direct_absorption_at_10_per_μm_eV": 2.03, "direct_absorption_at_589_nm_per_μm": 13, "efficiency_of_an_ideal_solar_cell_0.5_μm_thick_by_direct_absorption_percent": 16.8}, "structure": {"cell": {"a": 11.306, "b": 3.752, "c": 10.098, "beta": 115.67}, "sites": [["Bi", "4i", 0.184, 0, 0.7606], ["Ir", "2a", 0, 0, 0], ["S", "4i", 0.1555, 0, 0.2525], ["S", "4i", 0.3833, 0, 0.0343], ["Br", "2d", 0, 0.5, 0.5]], "relaxed_in": "r²SCAN+rVV10", "starting_structure": "a calculated one from the Open Quantum Materials Database"}, "ground_state": {"method": "r²SCAN+rVV10", "program": "dft", "energy_above_hull_meV_per_atom": 57, "magnetic_order": "none"}, "notes_on_the_results": {"notes": ["Every transition is moved up by 0.64 eV, which without the coupling would make the least direct gap 2.20 eV, as in HSE06. The coupling narrows r²SCAN's least direct gap by 0.31 eV, to 1.25 eV, which the shift makes 1.89 eV. It narrows r²SCAN's band gap by 0.08 eV, and the same change turns the 1.45 eV in HSE06 into 1.37 eV.", "The absorption at 589 nm is rough: near that height above the edge, a sum on this k-mesh without the coupling is up to 30% off the converged absorption. The absorption that is given below without the coupling is the converged one.", "The polarisations' onsets lie close together: their spread, from where one reaches 1 per μm to where all do, is 0.03 eV.", "Up to 9 eV, the mean ε₂, smoothed by 0.1 eV, has a peak of 12 at 4.3 eV.", "Light of 589 nm lies above the direct gap, so the index there is the real part of a complex one, which we haven't tested and which can change fast with the wavelength. The mean index rises by 0.1320 from 656 to 486 nm, for an Abbe number of 22.2, which doesn't count, since the crystal absorbs at or near those wavelengths.", "Sunlight (AM1.5G) offers 33.9 mA/cm² above the band gap of 1.37 eV, of which a film 500 nm thick on a mirror, with no reflection at its front, absorbs 17.2 by direct transitions. With only the radiative loss of a perfect absorber with that gap, a film's efficiency would be 16.8%. With so indirect a gap a real film also absorbs with a phonon's help, as silicon does, and could be far more efficient.", "Without the coupling, by the same functional and shift, absorption would reach 1 per μm at 2.23 eV, which is 0.78 eV above its band gap of 1.45 eV; the spread between polarisations would be 0.11 eV; the index at 589 nm would be 3.63; a film's efficiency would be 10.4%.", "The remaining notes are on the crystal's structure and ground state.", "In our tests on compounds of Rh, Ir, Pd, Pt or Au with oxygen or a halogen, so narrow a gap in r²SCAN+rVV10 was typically 45 to 65% narrower than HSE06's, which may itself be too wide."]}, "run_times": {"this_property": ["r²SCAN single point, 2 runs (8 atoms): 8 s (48 k-points) and 21 s (200 k-points) on 4 vCPUs (Intel Xeon).", "r²SCAN single point with band energies (8 atoms, 135 k-points, bands at 182 k-points): 15 s on 16 vCPUs (Intel Xeon).", "r²SCAN single point with band energies (8 atoms, 135 k-points, bands at 36 k-points): 13 s on 4 vCPUs (Intel Xeon).", "HSE06 single point with band energies (8 atoms, 100 k-points, bands at 8 k-points): 27 s on 16 vCPUs (Intel Xeon).", "r²SCAN+SOC single point with band energies (8 atoms, 100 k-points, with a search for the band edges over many further k-points): 17 s on 16 vCPUs (Intel Xeon).", "r²SCAN+SOC single point with independent-particle optics (8 atoms, 288 k-points, 2,304-point k-mesh for the optics, 160 bands): 7.4 min on 16 vCPUs (Intel Xeon).", "r²SCAN single point with independent-particle optics (8 atoms, 288 k-points, 2,304-point k-mesh for the optics, 80 bands): 85 s on 16 vCPUs (Intel Xeon).", "r²SCAN single point with independent-particle optics (8 atoms, 180 k-points, 80 bands, k·p interpolation between the k-points): 67 s on 4 vCPUs (Intel Xeon).", "Together these used 2.7 vCPU-hours."]}}